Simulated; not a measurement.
{"formula": "ScHf5Co6", "space_group": "Immm", "property": "relaxed structure and formation energy", "method": {"name": "r²SCAN", "program": "dft", "known_error": "On magnetic metals in our tests, it missed measured formation enthalpies by 0.08 eV per atom and volumes by 2% on average. Its competing phases and elements may have used any of our builds. Put on one zero, their energies agreed within 0.13 meV per atom in nine of ten, but about one magnetic run in fifty ended in another state."}, "notes": ["A learned potential took the relaxation's first steps, and DFT finished it. No distortion of lower symmetry was looked for, except any that an order of spins or orbitals brings, so the crystal may be unstable against one.", "The values with spin–orbit coupling rest on a further run, with no atom moved and the spins started along c. All the others leave it out.", "The hull is built from a list of measured and predicted phases of these elements, in the same method. Most of those were relaxed by a learned potential and then loosely by DFT, which in a few left the potential's cell as it was.", "In our tests the cohesive energies of 22 transition metals missed by 0.4 eV per atom on average, and a compound carries its elements' errors in proportion.", "The states at the Fermi level are averaged over about 0.1 eV.", "A label such as Hf1 counts that element's sites, in the structure's order.", "The formation energy is relative to hcp Sc (ferromagnetic in r²SCAN, unlike the real metal; the moments lower that metal by about 40 meV per Sc atom), hcp Hf and ferromagnetic fcc Co (lower in r²SCAN than its usual form).", "Our list of phases has no other structure of this formula, so none was compared.", "r²SCAN puts the magnetic metals Cr, Fe and Co too low in energy beside many of their compounds, so one that has been made can seem unstable, most of all where that element is among its competing phases. In our tests, the formation energies of CoSb, Co₂P, Zr₂Co, HfCo₂, FeGe, FeSi and Cr₃Si lay about 0.1 to 0.2 eV per atom above measured ones, but those of Pt's alloys with Cr or Fe (CrPt₃, FePt, FePt₃ and Fe₃Pt) lay about as far below.", "r²SCAN can give a metal moments that are too large, or that the real one lacks, and can choose the wrong order."], "values": {"formation_energy_eV_per_atom": -0.409, "energy_above_hull_meV_per_atom": 0, "cohesive_energy_eV_per_atom": 5.76, "band_gap_eV": 0.0, "states_at_fermi_level_per_eV_per_atom": 0.36, "unenhanced_sommerfeld_coefficient_mJ_per_K2_per_mol_of_atoms": 0.85, "density_g_per_cm3": 11.28, "volume_Å3_per_atom": 15.84, "magnetic_order": "ferromagnetic", "kind_of_order_is_decided_in_this_method": true, "net_moment_μB_per_formula_unit": 5.08, "formation_energy_with_spin_orbit_eV_per_atom": -0.418, "band_gap_with_spin_orbit_eV": 0.0, "states_at_fermi_level_with_spin_orbit_per_eV_per_atom": 0.37, "dimensions_of_bonding": 3, "is_polar": false, "nearest_neighbours_Å": {"Hf–Co": 2.72, "Sc–Co": 2.76}, "neighbours": {"Sc": "8 Co (4 at 2.76 and 4 at 2.77 Å) and 6 Hf (4 at 3.15 and 2 at 3.16 Å)", "Hf1": "8 Co (4 at 2.72 and 4 at 2.75 Å), 2 Sc at 3.16 Å and 4 Hf at 3.17 Å", "Hf2": "8 Co (4 at 2.72 and 4 at 2.73 Å) and 6 Hf (2 at 3.16, 2 at 3.17 and 2 at 3.18 Å)", "Hf3": "8 Co (2 at 2.73, 2 at 2.74 and 4 at 2.75 Å), 2 Sc at 3.15 Å and 4 Hf (2 at 3.16 and 2 at 3.18 Å)", "Co1": "6 Hf (4 at 2.72 and 2 at 2.74 Å), 2 Sc at 2.76 Å and 6 Co (1 at 3.09, 4 at 3.18 and 1 at 3.24 Å)", "Co2": "7 Hf (1 at 2.72, 3 at 2.73 and 3 at 2.75 Å), 1 Sc at 2.77 Å and 6 Co (3 at 3.13, 2 at 3.18 and 1 at 3.20 Å)"}, "lowest_mixture_of_other_formulas": [{"formula": "ScHf3Co4", "space_group": "Pmmm", "share_of_atoms": 0.667, "formation_energy_eV_per_atom": -0.405, "structure_is_from": "Alexandria"}, {"formula": "HfCo", "space_group": "Pm-3m", "share_of_atoms": 0.333, "formation_energy_eV_per_atom": -0.412, "structure_is_from": "the Materials Project"}], "energy_above_that_mixture_meV_per_atom": -2}, "structure": {"cell": {"a": 4.475, "b": 6.327, "c": 13.427}, "sites": [["Sc", "2a", 0, 0, 0], ["Hf", "2d", 0.5, 0, 0.5], ["Hf", "4i", 0, 0, 0.333], ["Hf", "4j", 0.5, 0, 0.1647], ["Co", "4h", 0, 0.2443, 0.5], ["Co", "8l", 0, 0.253, 0.1688]], "relaxed_in": "r²SCAN", "before_relaxation": {"source": "a guess, made by putting other elements into another crystal's structure, and relaxing or resizing it with learned potentials", "space_group": "Immm", "cell": {"a": 4.459, "b": 6.314, "c": 13.384}, "sites": [["Sc", "2a", 0, 0, 0], ["Hf", "2d", 0.5, 0, 0.5], ["Hf", "4i", 0, 0, 0.3329], ["Hf", "4j", 0.5, 0, 0.165], ["Co", "4h", 0, 0.2436, 0.5], ["Co", "8l", 0, 0.2533, 0.1687]]}}, "notes_on_the_results": {"notes": ["The relaxed crystal is itself among the listed phases, one built by analogy with a form of ScTi₅Co₆."]}, "run_times": {"relaxation_and_ground_state": ["The learned potential PET-OMat, first guess at the structure, which DFT may not use (12 atoms): 9 s on 4 vCPUs (AMD EPYC).", "r²SCAN single point, 2 runs (12 atoms): 26 s (48 k-points, spin-polarised) and 35 s (240 k-points, light settings) on 4 vCPUs (Intel Xeon).", "r²SCAN single point, 25 runs (spin-polarised): from 9 s (12 atoms, 240 k-points, light settings) to 93 s (24 atoms, 288 k-points) on 16 vCPUs, summing to 16 min.", "r²SCAN relaxation, 6 runs (spin-polarised): from 15 s (12 atoms, 192 k-points, 5 steps) to 4.2 min (24 atoms, 252 k-points, 4 steps) on 16 vCPUs, summing to 11 min.", "r²SCAN single point with band energies (12 atoms, 480 k-points, bands at 220 k-points, spin-polarised): 98 s on 16 vCPUs (Intel Xeon).", "r²SCAN single point with density of states (12 atoms, 135 k-points, 1,080-point k-mesh for the density of states, spin-polarised): 22 s on 16 vCPUs (AMD EPYC).", "r²SCAN+SOC single point with density of states (12 atoms, 135 k-points, 1,080-point k-mesh for the density of states): 56 s on 16 vCPUs (AMD EPYC).", "Together these used 8.1 vCPU-hours."]}}